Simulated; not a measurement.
{"formula": "Ni5Nb(PO4)6", "space_group": "R3", "property": "relaxed structure and formation energy", "method": {"name": "r²SCAN+U (U = 2.4 eV on Ni)", "program": "dft", "known_error": "On oxides and halides with a U in our tests, it missed measured formation enthalpies by 0.03 eV per atom and volumes by 1% on average. Its competing phases and elements may have used any of our builds. Put on one zero, their energies agreed within 0.13 meV per atom in nine of ten, but about one magnetic run in fifty ended in another state."}, "notes": ["A learned potential took the relaxation's first steps, and DFT finished it. No distortion of lower symmetry was looked for, except any that an order of spins or orbitals brings, so the crystal may be unstable against one.", "The hull is built from a list of measured and predicted phases of these elements, in the same method. Most of those were relaxed by a learned potential and then loosely by DFT, which in a few left the potential's cell as it was.", "The energies of the metals with a U, and of O₂, F₂ and Cl₂, each have a shift that is fitted to measured formation enthalpies.", "A label such as Ni1 counts that element's sites, in the structure's order.", "The formation energy is relative to Ni's fitted energy, bcc Nb, black P (measured enthalpies usually start from red P or else from white P, which lies higher) and O₂'s fitted energy.", "Its gap is called direct or indirect in the zone of the magnetic cell, which is twice as large as the crystal's primitive cell and folds its bands.", "In our tests on oxides of divalent Mn or Ni, the gap in r²SCAN with a U was mostly too narrow, by up to 1.8 eV.", "r²SCAN+U can choose the wrong magnetic order, or give one to a crystal that really has none."], "caution": "Some of these results are doubtful; see the notes after them.", "structure": {"cell": {"a": 8.572, "c": 20.43}, "sites": [["Ni", "3a", 0, 0, 0], ["Ni", "3a", 0, 0, 0.1373], ["Ni", "3a", 0, 0, 0.3596], ["Ni", "3a", 0, 0, 0.4988], ["Ni", "3a", 0, 0, 0.6387], ["Nb", "3a", 0, 0, 0.8544], ["P", "9b", 0.0065, 0.7068, 0.2464], ["P", "9b", 0.0334, 0.3636, 0.4116], ["O", "9b", -0.0013, 0.8256, 0.5705], ["O", "9b", 0.0093, 0.1938, 0.8058], ["O", "9b", 0.0208, 0.837, 0.9228], ["O", "9b", 0.0215, 0.8143, 0.3081], ["O", "9b", 0.1453, 0.679, 0.8541], ["O", "9b", 0.1584, 0.4454, 0.3529], ["O", "9b", 0.1587, 0.4886, 0.0939], ["O", "9b", 0.1762, 0.4725, 0.7342]], "relaxed_in": "r²SCAN+U (U = 2.4 eV on Ni)", "before_relaxation": {"source": "a calculated one from the Alexandria database", "space_group": "R3", "cell": {"a": 8.677, "c": 20.712}, "sites": [["Ni", "3a", 0, 0, 0], ["Ni", "3a", 0, 0, 0.138], ["Ni", "3a", 0, 0, 0.3577], ["Ni", "3a", 0, 0, 0.4969], ["Ni", "3a", 0, 0, 0.6357], ["Nb", "3a", 0, 0, 0.853], ["P", "9b", 0.0064, 0.7045, 0.245], ["P", "9b", 0.0322, 0.3614, 0.4106], ["O", "9b", 0.0011, 0.826, 0.5676], ["O", "9b", 0.0077, 0.193, 0.8041], ["O", "9b", 0.0187, 0.8362, 0.9228], ["O", "9b", 0.0311, 0.8167, 0.3061], ["O", "9b", 0.1502, 0.688, 0.8545], ["O", "9b", 0.152, 0.4466, 0.3515], ["O", "9b", 0.1584, 0.4911, 0.0925], ["O", "9b", 0.1728, 0.4752, 0.7344]]}}, "values": {"formation_energy_eV_per_atom": -2.032, "energy_above_hull_meV_per_atom": 116, "band_gap_eV": 0.42, "gap_is_direct": true, "least_direct_gap_eV": 0.42, "density_g_per_cm3": 3.66, "volume_Å3_per_atom": 12.04, "magnetic_order": "antiferromagnetic", "kind_of_order_is_decided_in_this_method": true, "net_moment_μB_per_formula_unit": 0.0, "dimensions_of_bonding": 3, "is_polar": true, "nearest_neighbours_Å": {"P–O": 1.5, "Nb–O": 1.9, "Ni–O": 1.96}, "neighbours": {"Ni1 and Ni4": "6 O at 2.06 to 2.17 Å [NiO₆ octahedron, angles 73 to 105°]", "Ni2, Ni3 and Ni5": "6 O at 1.96 to 2.09 Å [NiO₆ octahedron, angles 78 to 100°]", "Nb": "6 O (3 at 1.90 and 3 at 2.05 Å) [NbO₆ octahedron, angles 78 to 97°]", "P1 and P2": "4 O at 1.50 to 1.59 Å", "O1, O7 and O8": "1 P at 1.52 Å and 2 Ni at 2.04 to 2.10 Å", "O2": "1 P at 1.58 Å and 1 Nb at 1.90 Å (P–O–Nb 159°)", "O3": "1 P at 1.59 Å, 1 Nb at 2.05 Å and 1 Ni at 2.17 Å", "O4, O5 and O6": "1 P at 1.50 to 1.53 Å and 1 Ni at 1.96 to 1.99 Å (P–O–Ni 148 to 156°)"}, "shortest_distances_of_other_pairs_Å": {"Ni–Ni": 2.8, "Ni–Nb": 2.97}, "lowest_mixture_of_other_formulas": [{"formula": "Ni2P2O7", "space_group": "P2_1/c", "share_of_atoms": 0.764, "formation_energy_eV_per_atom": -2.1, "structure_is_from": "the Materials Project"}, {"formula": "NbO(PO4)", "space_group": "P2_1/c", "share_of_atoms": 0.194, "formation_energy_eV_per_atom": -2.8, "structure_is_from": "the Materials Project"}, {"formula": "O2", "share_of_atoms": 0.042}], "energy_above_that_mixture_meV_per_atom": 116}, "notes_on_the_results": {"notes": ["Through its 6 O, Ni1 shares faces with 1 Ni and 1 Nb, and corners with 6 P. Through their 6 O, Ni2, Ni3 and Ni5 each share a face with 1 Ni, and corners with 6 P. Through its 6 O, Ni4 shares faces with 2 Ni, and corners with 6 P. Through its 6 O, Nb shares a face with 1 Ni, and corners with 6 P. Through its 4 O, each P shares corners with 5 Ni and 1 Nb.", "No other structure of this formula was found to lie lower.", "Occupations of the d shells' natural orbitals, out of 1 for each spin, with U = 2.4 eV on Ni: Ni1, majority 1.00 × 5 and minority 1.00 × 2, 0.99, 0.11 × 2; Ni2, majority 1.00 × 3, 0.99 × 2 and minority 0.98 × 2, 0.96, 0.13 × 2; Ni3, majority 1.00 × 3, 0.99 × 2 and minority 0.97, 0.95 × 2, 0.14 × 2; Ni4, majority 1.00 × 3, 0.99 × 2 and minority 1.00 × 3, 0.11 × 2. Other sites are left out.", "The electrons with a U may settle in several states, and this is the lowest that a search found in this cell."]}, "run_times": {"relaxation_and_ground_state": ["The learned potential PET-OMat, first guess at the structure, which DFT may not use (36 atoms): 20 s on 4 vCPUs (AMD EPYC).", "r²SCAN+U single point, 52 runs: from 11 s (36 atoms, 50 k-points, light settings) to 2.1 min (72 atoms, 32 k-points, spin-polarised, light settings) on 16 vCPUs (AMD EPYC), summing to 44 min.", "r²SCAN+U search for the lowest filling of the orbitals (36 atoms, 9 k-points, spin-polarised, light settings): 3.3 min on 4 vCPUs (AMD EPYC).", "r²SCAN+U search for the lowest filling of the orbitals (72 atoms, 4 k-points, spin-polarised, light settings): 20 s on 16 vCPUs (AMD EPYC).", "r²SCAN+U relaxation, 8 runs: from 21 s (36 atoms, 98 k-points, 2 steps) to 77 s (36 atoms, 50 k-points, spin-polarised, 9 steps) on 16 vCPUs (AMD EPYC), summing to 7.2 min.", "r²SCAN+U single point with band energies, 2 runs (72 atoms, 49 k-points, spin-polarised): 1.7 min (bands at 25 k-points) and 3.5 min (bands at 51 k-points) on 16 vCPUs (AMD EPYC).", "Together these used 15 vCPU-hours."]}}